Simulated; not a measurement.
{"material": "amorphous Sm₀.₇Nb₀.₃O₁.₈ on 4H-SiC", "family": "amorphous insulators on GaN and silicon carbide", "design": {"channel": "4H-SiC", "host": "Sm", "guest": "Nb", "share": 0.3, "nitrogen": 0}, "what": "one periodic stack of amorphous Sm₀.₇Nb₀.₃O₁.₈ and 4H-SiC(0001), with two interfaces", "formula": "Nb9Sm21C120H24O66Si120", "method": "Quenched from the melt with the learned potential PET-MAD, and partly relaxed in r²SCAN (our DFT code) with the channel's inner planes held. The barriers use this stack's line-up, HSE06 edges for the channel, and dielectric-dependent PBE0 edges for the vibrating glass. The channel is two mirrored halves, whose backs are capped with hydrogen and face each other across a gap.", "check_against_measurements": {"summary": "Barriers for holes were compared with 18 photoemission values from three groups, mostly of simple oxides on GaN. A change of insulator within one group's values was 0.63 eV off, against 1.03 eV for predicting no change, but among the metal oxides alone it was hardly better than predicting no change. Barriers for electrons failed the same check (1.6 eV off, no better than no change), and oxynitrides, the interface's own dipole and the other properties are unchecked.", "properties": {"barrier for holes": {"bar": "missed, with an error in a change of 0.63 eV, where 0.5 was allowed and predicting no change gives 1.03", "least_change_taken_as_resolved": "0.65 eV"}}, "failed": {"barrier for electrons": "an error in a change of 1.63 eV, against a bar of 0.50 and 1.60 for predicting no change"}}, "known_limit": "Against 12 measured cases on GaN and SiC, ten of this method's conduction edges were within about 0.8 eV, as often high as low. MgO's was about 3 eV too low, and that of an oxide of Al and Ti 1.5 eV too high. So a change in the barrier for electrons between insulators was no better than predicting none. Where our DFT code holds a lanthanide's 4f shell in the core, it uses pslibrary's PAW files with an added f projector. That projector was set by agreement with VASP, so a repeat in VASP isn't wholly independent.", "caveats": ["The learned potential treated Sm as Y. DFT has Sm with its 4f shell in the core, so the edges leave out any 4f levels.", "By our own rule, a cell is partly crystallised if its cations' strongest Bragg peak is over half a perfect crystal's. Glassy ones have 0.15 to 0.4 of it, and some lie between.", "The hybrid's gaps of these glasses can miss those of real films by about 2 eV either way. Silica's is 9.9 eV against a measured 8.9 (Afanas'ev and Stesmans, 2000), and MgO's barriers on GaN are 2.3 eV for holes and 0.1 for electrons, against a measured 1.2 and 2.8 (Supardan and colleagues, 2019)."], "quench_ps": 13.8, "partly_crystallised": false, "strongest_bragg_peak_of_the_cations": 0.34, "barriers_ev": {"electrons": -0.299, "holes": 2.543}, "r2scan_gap_at_one_k_point_ev": 1.554, "largest_force_left_ev_angstrom": 0.136, "structure_from_learned_potential": {"lattice_angstrom": [[9.228, 5.328, 0.0], [-9.228, 5.328, 0.0], [0.0, 0.0, 44.442]], "sites_fractional": [["Si", 0.0012, 0.5023, 0.6164], ["Si", 0.168, 0.8358, 0.6169], ["Si", 0.0007, 0.0047, 0.6173], ["Si", 0.1652, 0.3397, 0.616], ["Si", 0.3337, 0.6716, 0.6156], ["Si", 0.334, 0.1693, 0.6166], ["Si", 0.496, 0.4999, 0.6179], ["Si", 0.6663, 0.8354, 0.6178], ["Si", 0.4988, 0.0042, 0.6151], ["Si", 0.6647, 0.3407, 0.6173], ["Si", 0.8365, 0.671, 0.6183], ["Si", 0.83, 0.1675, 0.6177], ["C", 0.1661, 0.6687, 0.6022], ["C", 0.3315, 0.0016, 0.6018], ["C", 0.1665, 0.1719, 0.603], ["C", 0.3328, 0.5041, 0.6025], ["C", 0.5005, 0.8365, 0.6024], ["C", 0.4988, 0.3363, 0.6023], ["C", 0.6666, 0.6672, 0.6039], ["C", 0.833, 0.0027, 0.603], ["C", 0.6665, 0.1721, 0.6031], ["C", 0.8353, 0.5043, 0.6032], ["C", 0.0012, 0.8371, 0.6034], ["C", 0.997, 0.3341, 0.6026], ["Si", 0.1663, 0.667, 0.5598], ["Si", 0.3327, 0.0002, 0.5598], ["Si", 0.1665, 0.1676, 0.5603], ["Si", 0.3335, 0.5006, 0.56], ["Si", 0.5002, 0.8337, 0.56], ["Si", 0.4999, 0.334, 0.5602], ["Si", 0.6668, 0.6665, 0.5609], ["Si", 0.8333, 0.0004, 0.5605], ["Si", 0.6668, 0.1679, 0.5603], ["Si", 0.8336, 0.501, 0.5604], ["Si", 0.9999, 0.8338, 0.5605], ["Si", 0.9991, 0.333, 0.56], ["C", 0.1667, 0.5, 0.5459], ["C", 0.3333, 0.8333, 0.5459], ["C", 0.1667, 1.0, 0.5459], ["C", 0.3333, 0.3333, 0.5459], ["C", 0.5, 0.6667, 0.5459], ["C", 0.5, 0.1667, 0.5459], ["C", 0.6667, 0.5, 0.5459], ["C", 0.8333, 0.8333, 0.5459], ["C", 0.6667, 1.0, 0.5459], ["C", 0.8333, 0.3333, 0.5459], ["C", 0.0, 0.6667, 0.5459], ["C", 0.0, 0.1667, 0.5459], ["Si", 0.1667, 0.5, 0.5033], ["Si", 0.3333, 0.8333, 0.5033], ["Si", 0.1667, 1.0, 0.5033], ["Si", 0.3333, 0.3333, 0.5033], ["Si", 0.5, 0.6667, 0.5033], ["Si", 0.5, 0.1667, 0.5033], ["Si", 0.6667, 0.5, 0.5033], ["Si", 0.8333, 0.8333, 0.5033], ["Si", 0.6667, 1.0, 0.5033], ["Si", 0.8333, 0.3333, 0.5033], ["Si", 0.0, 0.6667, 0.5033], ["Si", 0.0, 0.1667, 0.5033], ["C", 0.1667, 0.6667, 0.4891], ["C", 0.3333, 0.0, 0.4891], ["C", 0.1667, 0.1667, 0.4891], ["C", 0.3333, 0.5, 0.4891], ["C", 0.5, 0.8333, 0.4891], ["C", 0.5, 0.3333, 0.4891], ["C", 0.6667, 0.6667, 0.4891], ["C", 0.8333, 0.0, 0.4891], ["C", 0.6667, 0.1667, 0.4891], ["C", 0.8333, 0.5, 0.4891], ["C", 0.0, 0.8333, 0.4891], ["C", 0.0, 0.3333, 0.4891], ["Si", 0.1667, 0.6667, 0.4467], ["Si", 0.3333, 0.0, 0.4467], ["Si", 0.1667, 0.1667, 0.4467], ["Si", 0.3333, 0.5, 0.4467], ["Si", 0.5, 0.8333, 0.4467], ["Si", 0.5, 0.3333, 0.4467], ["Si", 0.6667, 0.6667, 0.4467], ["Si", 0.8333, 0.0, 0.4467], ["Si", 0.6667, 0.1667, 0.4467], ["Si", 0.8333, 0.5, 0.4467], ["Si", 0.0, 0.8333, 0.4467], ["Si", 0.0, 0.3333, 0.4467], ["C", 1.0, 0.5, 0.4326], ["C", 0.1667, 0.8333, 0.4326], ["C", 0.0, 0.0, 0.4326], ["C", 0.1667, 0.3333, 0.4326], ["C", 0.3333, 0.6667, 0.4326], ["C", 0.3333, 0.1667, 0.4326], ["C", 0.5, 0.5, 0.4326], ["C", 0.6667, 0.8333, 0.4326], ["C", 0.5, 1.0, 0.4326], ["C", 0.6667, 0.3333, 0.4326], ["C", 0.8333, 0.6667, 0.4326], ["C", 0.8333, 0.1667, 0.4326], ["Si", 1.0, 0.5, 0.39], ["Si", 0.1667, 0.8333, 0.39], ["Si", 0.0, 0.0, 0.39], ["Si", 0.1667, 0.3333, 0.39], ["Si", 0.3333, 0.6667, 0.39], ["Si", 0.3333, 0.1667, 0.39], ["Si", 0.5, 0.5, 0.39], ["Si", 0.6667, 0.8333, 0.39], ["Si", 0.5, 1.0, 0.39], ["Si", 0.6667, 0.3333, 0.39], ["Si", 0.8333, 0.6667, 0.39], ["Si", 0.8333, 0.1667, 0.39], ["C", 0.1667, 0.6667, 0.3758], ["C", 0.3333, 0.0, 0.3758], ["C", 0.1667, 0.1667, 0.3758], ["C", 0.3333, 0.5, 0.3758], ["C", 0.5, 0.8333, 0.3758], ["C", 0.5, 0.3333, 0.3758], ["C", 0.6667, 0.6667, 0.3758], ["C", 0.8333, 0.0, 0.3758], ["C", 0.6667, 0.1667, 0.3758], ["C", 0.8333, 0.5, 0.3758], ["C", 0.0, 0.8333, 0.3758], ["C", 0.0, 0.3333, 0.3758], ["H", 0.1667, 0.6667, 0.3517], ["H", 0.3333, 0.0, 0.3517], ["H", 0.1667, 0.1667, 0.3517], ["H", 0.3333, 0.5, 0.3517], ["H", 0.5, 0.8333, 0.3517], ["H", 0.5, 0.3333, 0.3517], ["H", 0.6667, 0.6667, 0.3517], ["H", 0.8333, 0.0, 0.3517], ["H", 0.6667, 0.1667, 0.3517], ["H", 0.8333, 0.5, 0.3517], ["H", 0.0, 0.8333, 0.3517], ["H", 0.0, 0.3333, 0.3517], ["Si", 0.9946, 0.5014, 0.9992], ["Si", 0.175, 0.837, 0.9994], ["Si", 0.9985, 0.9979, 0.9985], ["Si", 0.1652, 0.3346, 0.0009], ["Si", 0.3317, 0.6653, 0.9989], ["Si", 0.3334, 0.1688, 0.9996], ["Si", 0.4963, 0.4976, 0.9997], ["Si", 0.6637, 0.8295, 0.999], ["Si", 0.5036, 0.9997, 0.0013], ["Si", 0.6644, 0.3338, 0.0019], ["Si", 0.8289, 0.6663, 0.9995], ["Si", 0.8337, 0.1708, 0.9985], ["C", 0.1648, 0.6663, 0.0134], ["C", 0.3367, 0.0033, 0.0141], ["C", 0.1642, 0.1651, 0.0135], ["C", 0.332, 0.4997, 0.0144], ["C", 0.4993, 0.831, 0.0141], ["C", 0.4974, 0.3328, 0.0145], ["C", 0.6643, 0.6656, 0.0141], ["C", 0.8322, 0.0002, 0.0123], ["C", 0.6683, 0.1679, 0.0146], ["C", 0.8314, 0.5021, 0.0144], ["C", 0.0015, 0.8328, 0.0126], ["C", 0.9982, 0.3358, 0.0137], ["Si", 0.1662, 0.6664, 0.0562], ["Si", 0.3338, 0.0006, 0.0566], ["Si", 0.1661, 0.1661, 0.0563], ["Si", 0.3333, 0.5002, 0.0566], ["Si", 0.4999, 0.8324, 0.0565], ["Si", 0.4992, 0.3331, 0.0568], ["Si", 0.6662, 0.6665, 0.0565], ["Si", 0.8332, 0.0002, 0.0558], ["Si", 0.6673, 0.1668, 0.0569], ["Si", 0.8334, 0.5008, 0.0568], ["Si", 0.0003, 0.8332, 0.056], ["Si", 0.9994, 0.3339, 0.0564], ["C", 0.1667, 0.5, 0.0707], ["C", 0.3333, 0.8333, 0.0707], ["C", 0.1667, 1.0, 0.0707], ["C", 0.3333, 0.3333, 0.0707], ["C", 0.5, 0.6667, 0.0707], ["C", 0.5, 0.1667, 0.0707], ["C", 0.6667, 0.5, 0.0707], ["C", 0.8333, 0.8333, 0.0707], ["C", 0.6667, 1.0, 0.0707], ["C", 0.8333, 0.3333, 0.0707], ["C", 0.0, 0.6667, 0.0707], ["C", 0.0, 0.1667, 0.0707], ["Si", 0.1667, 0.5, 0.1133], ["Si", 0.3333, 0.8333, 0.1133], ["Si", 0.1667, 1.0, 0.1133], ["Si", 0.3333, 0.3333, 0.1133], ["Si", 0.5, 0.6667, 0.1133], ["Si", 0.5, 0.1667, 0.1133], ["Si", 0.6667, 0.5, 0.1133], ["Si", 0.8333, 0.8333, 0.1133], ["Si", 0.6667, 1.0, 0.1133], ["Si", 0.8333, 0.3333, 0.1133], ["Si", 0.0, 0.6667, 0.1133], ["Si", 0.0, 0.1667, 0.1133], ["C", 0.1667, 0.6667, 0.1275], ["C", 0.3333, 0.0, 0.1275], ["C", 0.1667, 0.1667, 0.1275], ["C", 0.3333, 0.5, 0.1275], ["C", 0.5, 0.8333, 0.1275], ["C", 0.5, 0.3333, 0.1275], ["C", 0.6667, 0.6667, 0.1275], ["C", 0.8333, 0.0, 0.1275], ["C", 0.6667, 0.1667, 0.1275], ["C", 0.8333, 0.5, 0.1275], ["C", 0.0, 0.8333, 0.1275], ["C", 0.0, 0.3333, 0.1275], ["Si", 0.1667, 0.6667, 0.17], ["Si", 0.3333, 0.0, 0.17], ["Si", 0.1667, 0.1667, 0.17], ["Si", 0.3333, 0.5, 0.17], ["Si", 0.5, 0.8333, 0.17], ["Si", 0.5, 0.3333, 0.17], ["Si", 0.6667, 0.6667, 0.17], ["Si", 0.8333, 0.0, 0.17], ["Si", 0.6667, 0.1667, 0.17], ["Si", 0.8333, 0.5, 0.17], ["Si", 0.0, 0.8333, 0.17], ["Si", 0.0, 0.3333, 0.17], ["C", 1.0, 0.5, 0.184], ["C", 0.1667, 0.8333, 0.184], ["C", 0.0, 0.0, 0.184], ["C", 0.1667, 0.3333, 0.184], ["C", 0.3333, 0.6667, 0.184], ["C", 0.3333, 0.1667, 0.184], ["C", 0.5, 0.5, 0.184], ["C", 0.6667, 0.8333, 0.184], ["C", 0.5, 1.0, 0.184], ["C", 0.6667, 0.3333, 0.184], ["C", 0.8333, 0.6667, 0.184], ["C", 0.8333, 0.1667, 0.184], ["Si", 1.0, 0.5, 0.2266], ["Si", 0.1667, 0.8333, 0.2266], ["Si", 0.0, 0.0, 0.2266], ["Si", 0.1667, 0.3333, 0.2266], ["Si", 0.3333, 0.6667, 0.2266], ["Si", 0.3333, 0.1667, 0.2266], ["Si", 0.5, 0.5, 0.2266], ["Si", 0.6667, 0.8333, 0.2266], ["Si", 0.5, 1.0, 0.2266], ["Si", 0.6667, 0.3333, 0.2266], ["Si", 0.8333, 0.6667, 0.2266], ["Si", 0.8333, 0.1667, 0.2266], ["C", 0.1667, 0.6667, 0.2408], ["C", 0.3333, 0.0, 0.2408], ["C", 0.1667, 0.1667, 0.2408], ["C", 0.3333, 0.5, 0.2408], ["C", 0.5, 0.8333, 0.2408], ["C", 0.5, 0.3333, 0.2408], ["C", 0.6667, 0.6667, 0.2408], ["C", 0.8333, 0.0, 0.2408], ["C", 0.6667, 0.1667, 0.2408], ["C", 0.8333, 0.5, 0.2408], ["C", 0.0, 0.8333, 0.2408], ["C", 0.0, 0.3333, 0.2408], ["H", 0.1667, 0.6667, 0.2649], ["H", 0.3333, 0.0, 0.2649], ["H", 0.1667, 0.1667, 0.2649], ["H", 0.3333, 0.5, 0.2649], ["H", 0.5, 0.8333, 0.2649], ["H", 0.5, 0.3333, 0.2649], ["H", 0.6667, 0.6667, 0.2649], ["H", 0.8333, 0.0, 0.2649], ["H", 0.6667, 0.1667, 0.2649], ["H", 0.8333, 0.5, 0.2649], ["H", 0.0, 0.8333, 0.2649], ["H", 0.0, 0.3333, 0.2649], ["Sm", 0.3558, 0.1926, 0.8096], ["O", 0.7592, 0.5015, 0.9093], ["Nb", 0.8038, 0.9653, 0.86], ["O", 0.4381, 0.6157, 0.9042], ["O", 0.0127, 0.4971, 0.6539], ["O", 0.2202, 0.2446, 0.8413], ["Nb", 0.0855, 0.0652, 0.7507], ["O", 0.3722, 0.7302, 0.8435], ["O", 0.3139, 0.0234, 0.8429], ["O", 0.527, 0.9331, 0.7078], ["O", 0.881, 0.8752, 0.8395], ["O", 0.3221, 0.6755, 0.6531], ["O", 0.5414, 0.1643, 0.7973], ["O", 0.0976, 0.4471, 0.8483], ["O", 0.8056, 0.6181, 0.7767], ["Sm", 0.7774, 0.9917, 0.6891], ["O", 0.9118, 0.1615, 0.8388], ["O", 0.8257, 0.2906, 0.7746], ["O", 0.4638, 0.3867, 0.7792], ["O", 0.3321, 0.1681, 0.6527], ["Sm", 0.7736, 0.0798, 0.7938], ["O", 0.331, 0.1711, 0.9623], ["O", 0.0064, 0.0109, 0.6544], ["O", 0.0012, 0.9909, 0.9607], ["O", 0.6202, 0.8746, 0.7708], ["Sm", 0.6781, 0.9999, 0.9332], ["O", 0.0295, 0.068, 0.7088], ["Nb", 0.0939, 0.2793, 0.8626], ["O", 0.535, 0.574, 0.7314], ["O", 0.1744, 0.8328, 0.654], ["Nb", 0.3828, 0.7333, 0.8858], ["O", 0.1602, 0.3325, 0.9641], ["O", 0.0603, 0.6774, 0.8274], ["O", 0.4687, 0.9155, 0.9025], ["O", 0.8216, 0.6711, 0.9623], ["O", 0.9451, 0.3929, 0.9053], ["Sm", 0.4418, 0.9495, 0.8211], ["O", 0.8502, 0.2043, 0.72], ["Sm", 0.6546, 0.5589, 0.6862], ["O", 0.1783, 0.0284, 0.7842], ["O", 0.3214, 0.6574, 0.9628], ["O", 0.2825, 0.2313, 0.7346], ["O", 0.8481, 0.6766, 0.6556], ["O", 0.2992, 0.8104, 0.7848], ["O", 0.1667, 0.3608, 0.6535], ["O", 0.1064, 0.2906, 0.7609], ["O", 0.8233, 0.1679, 0.6549], ["O", 0.1912, 0.6612, 0.897], ["Sm", 0.6306, 0.6345, 0.9313], ["O", 0.7047, 0.4178, 0.7179], ["O", 0.2639, 0.7072, 0.706], ["Sm", 0.0487, 0.7491, 0.7814], ["O", 0.9858, 0.7574, 0.8885], ["O", 0.2689, 0.9759, 0.7034], ["Sm", 0.2249, 0.2283, 0.6834], ["O", 0.6662, 0.8415, 0.6538], ["Sm", 0.0167, 0.8086, 0.9358], ["Sm", 0.0152, 0.8573, 0.6874], ["O", 0.4952, 0.4946, 0.9633], ["Nb", 0.9843, 0.3582, 0.7471], ["O", 0.5144, 0.9979, 0.9646], ["Nb", 0.7852, 0.3665, 0.9303], ["Sm", 0.1558, 0.1739, 0.9328], ["Nb", 0.3647, 0.4328, 0.7494], ["O", 0.0568, 0.5456, 0.7675], ["Sm", 0.1059, 0.9528, 0.8638], ["O", 0.6517, 0.9626, 0.836], ["O", 0.483, 0.4915, 0.6545], ["Sm", 0.6774, 0.3871, 0.7664], ["O", 0.8306, 0.1784, 0.9613], ["O", 0.4874, 0.0048, 0.6518], ["O", 0.0206, 0.4701, 0.7092], ["O", 0.9784, 0.4967, 0.9616], ["O", 0.7821, 0.7898, 0.7061], ["O", 0.013, 0.8607, 0.7417], ["Sm", 0.3989, 0.0495, 0.9321], ["Sm", 0.753, 0.7698, 0.7547], ["Sm", 0.9777, 0.5674, 0.8713], ["O", 0.6678, 0.3393, 0.9653], ["Sm", 0.1601, 0.4976, 0.9341], ["Sm", 0.4172, 0.7826, 0.7478], ["Sm", 0.8102, 0.3371, 0.6847], ["O", 0.1841, 0.3457, 0.9006], ["O", 0.1983, 0.8521, 0.9623], ["O", 0.2621, 0.4432, 0.7075], ["O", 0.9914, 0.0805, 0.8849], ["O", 0.2003, 0.017, 0.9097], ["O", 0.6693, 0.3622, 0.6537], ["Nb", 0.1837, 0.5293, 0.6817], ["O", 0.6431, 0.1874, 0.9151], ["O", 0.3305, 0.5639, 0.7711], ["Nb", 0.3609, 0.8966, 0.6838], ["O", 0.7101, 0.8674, 0.896], ["Sm", 0.1993, 0.5876, 0.8093], ["O", 0.9074, 0.01, 0.7698], ["O", 0.6612, 0.8217, 0.9616]]}, "structure_after_r2scan": {"lattice_angstrom": [[9.228, 5.328, 0.0], [-9.228, 5.328, 0.0], [0.0, 0.0, 44.442]], "sites_fractional": [["Si", 0.0009, 0.5017, 0.6152], ["Si", 0.1713, 0.8353, 0.6165], ["Si", 0.001, 0.0046, 0.6176], ["Si", 0.1651, 0.3406, 0.6157], ["Si", 0.3344, 0.6699, 0.6148], ["Si", 0.3351, 0.166, 0.6158], ["Si", 0.4919, 0.4946, 0.6175], ["Si", 0.6658, 0.8316, 0.6182], ["Si", 0.5009, 0.0041, 0.6147], ["Si", 0.6645, 0.3406, 0.6164], ["Si", 0.8385, 0.6704, 0.6177], ["Si", 0.8303, 0.1663, 0.6172], ["C", 0.1667, 0.6678, 0.6018], ["C", 0.3334, 1.0, 0.6012], ["C", 0.1672, 0.1718, 0.6034], ["C", 0.3325, 0.5029, 0.6019], ["C", 0.502, 0.8357, 0.6025], ["C", 0.4979, 0.3342, 0.6017], ["C", 0.6655, 0.6639, 0.6043], ["C", 0.8322, 0.0002, 0.6034], ["C", 0.6674, 0.1721, 0.6028], ["C", 0.8356, 0.5039, 0.6025], ["C", 0.0035, 0.8379, 0.6035], ["C", 0.9968, 0.333, 0.6023], ["Si", 0.1665, 0.6669, 0.5596], ["Si", 0.3331, 0.9998, 0.5595], ["Si", 0.1665, 0.1677, 0.5604], ["Si", 0.3334, 0.5003, 0.5597], ["Si", 0.5006, 0.8335, 0.56], ["Si", 0.4997, 0.3335, 0.5598], ["Si", 0.6664, 0.6657, 0.5609], ["Si", 0.833, 0.9998, 0.5605], ["Si", 0.6669, 0.1679, 0.5601], ["Si", 0.8337, 0.5008, 0.56], ["Si", 0.0006, 0.8342, 0.5605], ["Si", 0.9991, 0.3327, 0.5598], ["C", 0.1667, 0.5, 0.5459], ["C", 0.3333, 0.8333, 0.5459], ["C", 0.1667, 1.0, 0.5459], ["C", 0.3333, 0.3333, 0.5459], ["C", 0.5, 0.6667, 0.5459], ["C", 0.5, 0.1667, 0.5459], ["C", 0.6667, 0.5, 0.5459], ["C", 0.8333, 0.8333, 0.5459], ["C", 0.6667, 1.0, 0.5459], ["C", 0.8333, 0.3333, 0.5459], ["C", 0.0, 0.6667, 0.5459], ["C", 0.0, 0.1667, 0.5459], ["Si", 0.1667, 0.5, 0.5033], ["Si", 0.3333, 0.8333, 0.5033], ["Si", 0.1667, 1.0, 0.5033], ["Si", 0.3333, 0.3333, 0.5033], ["Si", 0.5, 0.6667, 0.5033], ["Si", 0.5, 0.1667, 0.5033], ["Si", 0.6667, 0.5, 0.5033], ["Si", 0.8333, 0.8333, 0.5033], ["Si", 0.6667, 1.0, 0.5033], ["Si", 0.8333, 0.3333, 0.5033], ["Si", 0.0, 0.6667, 0.5033], ["Si", 0.0, 0.1667, 0.5033], ["C", 0.1667, 0.6667, 0.4891], ["C", 0.3333, 0.0, 0.4891], ["C", 0.1667, 0.1667, 0.4891], ["C", 0.3333, 0.5, 0.4891], ["C", 0.5, 0.8333, 0.4891], ["C", 0.5, 0.3333, 0.4891], ["C", 0.6667, 0.6667, 0.4891], ["C", 0.8333, 0.0, 0.4891], ["C", 0.6667, 0.1667, 0.4891], ["C", 0.8333, 0.5, 0.4891], ["C", 0.0, 0.8333, 0.4891], ["C", 0.0, 0.3333, 0.4891], ["Si", 0.1667, 0.6667, 0.4467], ["Si", 0.3333, 0.0, 0.4467], ["Si", 0.1667, 0.1667, 0.4467], ["Si", 0.3333, 0.5, 0.4467], ["Si", 0.5, 0.8333, 0.4467], ["Si", 0.5, 0.3333, 0.4467], ["Si", 0.6667, 0.6667, 0.4467], ["Si", 0.8333, 0.0, 0.4467], ["Si", 0.6667, 0.1667, 0.4467], ["Si", 0.8333, 0.5, 0.4467], ["Si", 0.0, 0.8333, 0.4467], ["Si", 0.0, 0.3333, 0.4467], ["C", 1.0, 0.5, 0.4326], ["C", 0.1667, 0.8333, 0.4326], ["C", 0.0, 0.0, 0.4326], ["C", 0.1667, 0.3333, 0.4326], ["C", 0.3333, 0.6667, 0.4326], ["C", 0.3333, 0.1667, 0.4326], ["C", 0.5, 0.5, 0.4326], ["C", 0.6667, 0.8333, 0.4326], ["C", 0.5, 1.0, 0.4326], ["C", 0.6667, 0.3333, 0.4326], ["C", 0.8333, 0.6667, 0.4326], ["C", 0.8333, 0.1667, 0.4326], ["Si", 1.0, 0.5, 0.39], ["Si", 0.1667, 0.8333, 0.39], ["Si", 0.0, 0.0, 0.39], ["Si", 0.1667, 0.3333, 0.39], ["Si", 0.3333, 0.6667, 0.39], ["Si", 0.3333, 0.1667, 0.39], ["Si", 0.5, 0.5, 0.39], ["Si", 0.6667, 0.8333, 0.39], ["Si", 0.5, 1.0, 0.39], ["Si", 0.6667, 0.3333, 0.39], ["Si", 0.8333, 0.6667, 0.39], ["Si", 0.8333, 0.1667, 0.39], ["C", 0.1667, 0.6667, 0.3758], ["C", 0.3333, 0.0, 0.3758], ["C", 0.1667, 0.1667, 0.3758], ["C", 0.3333, 0.5, 0.3758], ["C", 0.5, 0.8333, 0.3758], ["C", 0.5, 0.3333, 0.3758], ["C", 0.6667, 0.6667, 0.3758], ["C", 0.8333, 0.0, 0.3758], ["C", 0.6667, 0.1667, 0.3758], ["C", 0.8333, 0.5, 0.3758], ["C", 0.0, 0.8333, 0.3758], ["C", 0.0, 0.3333, 0.3758], ["H", 0.1667, 0.6667, 0.3517], ["H", 0.3333, 0.0, 0.3517], ["H", 0.1667, 0.1667, 0.3517], ["H", 0.3333, 0.5, 0.3517], ["H", 0.5, 0.8333, 0.3517], ["H", 0.5, 0.3333, 0.3517], ["H", 0.6667, 0.6667, 0.3517], ["H", 0.8333, 0.0, 0.3517], ["H", 0.6667, 0.1667, 0.3517], ["H", 0.8333, 0.5, 0.3517], ["H", 0.0, 0.8333, 0.3517], ["H", 0.0, 0.3333, 0.3517], ["Si", 0.9977, 0.5022, 0.9996], ["Si", 0.1772, 0.837, 0.0005], ["Si", 0.9952, 0.9929, 0.9988], ["Si", 0.165, 0.3283, 0.001], ["Si", 0.3314, 0.6633, 0.9996], ["Si", 0.3335, 0.1659, 0.9999], ["Si", 0.496, 0.4953, 0.9998], ["Si", 0.6627, 0.8258, 0.9997], ["Si", 0.5055, 0.9965, 0.0016], ["Si", 0.664, 0.3308, 0.0022], ["Si", 0.8294, 0.6638, 0.0002], ["Si", 0.8341, 0.1703, 0.999], ["C", 0.1657, 0.6657, 0.014], ["C", 0.3395, 0.0027, 0.0145], ["C", 0.1636, 0.1603, 0.0138], ["C", 0.3311, 0.4964, 0.0143], ["C", 0.499, 0.8278, 0.0147], ["C", 0.4977, 0.331, 0.0145], ["C", 0.6643, 0.6629, 0.0144], ["C", 0.8308, 0.9986, 0.0124], ["C", 0.6686, 0.1662, 0.015], ["C", 0.8319, 0.4992, 0.0144], ["C", 0.0017, 0.8304, 0.013], ["C", 1.0, 0.335, 0.0135], ["Si", 0.1662, 0.6661, 0.0565], ["Si", 0.3346, 0.0008, 0.0568], ["Si", 0.166, 0.1651, 0.0564], ["Si", 0.3331, 0.4996, 0.0565], ["Si", 0.4998, 0.8318, 0.0567], ["Si", 0.4991, 0.3328, 0.0568], ["Si", 0.6659, 0.6659, 0.0566], ["Si", 0.8328, 1.0, 0.0559], ["Si", 0.6672, 0.1664, 0.057], ["Si", 0.8334, 0.5002, 0.0568], ["Si", 0.0004, 0.8327, 0.0561], ["Si", 0.9998, 0.3339, 0.0563], ["C", 0.1667, 0.5, 0.0707], ["C", 0.3333, 0.8333, 0.0707], ["C", 0.1667, 1.0, 0.0707], ["C", 0.3333, 0.3333, 0.0707], ["C", 0.5, 0.6667, 0.0707], ["C", 0.5, 0.1667, 0.0707], ["C", 0.6667, 0.5, 0.0707], ["C", 0.8333, 0.8333, 0.0707], ["C", 0.6667, 1.0, 0.0707], ["C", 0.8333, 0.3333, 0.0707], ["C", 0.0, 0.6667, 0.0707], ["C", 0.0, 0.1667, 0.0707], ["Si", 0.1667, 0.5, 0.1133], ["Si", 0.3333, 0.8333, 0.1133], ["Si", 0.1667, 1.0, 0.1133], ["Si", 0.3333, 0.3333, 0.1133], ["Si", 0.5, 0.6667, 0.1133], ["Si", 0.5, 0.1667, 0.1133], ["Si", 0.6667, 0.5, 0.1133], ["Si", 0.8333, 0.8333, 0.1133], ["Si", 0.6667, 1.0, 0.1133], ["Si", 0.8333, 0.3333, 0.1133], ["Si", 0.0, 0.6667, 0.1133], ["Si", 0.0, 0.1667, 0.1133], ["C", 0.1667, 0.6667, 0.1275], ["C", 0.3333, 0.0, 0.1275], ["C", 0.1667, 0.1667, 0.1275], ["C", 0.3333, 0.5, 0.1275], ["C", 0.5, 0.8333, 0.1275], ["C", 0.5, 0.3333, 0.1275], ["C", 0.6667, 0.6667, 0.1275], ["C", 0.8333, 0.0, 0.1275], ["C", 0.6667, 0.1667, 0.1275], ["C", 0.8333, 0.5, 0.1275], ["C", 0.0, 0.8333, 0.1275], ["C", 0.0, 0.3333, 0.1275], ["Si", 0.1667, 0.6667, 0.17], ["Si", 0.3333, 0.0, 0.17], ["Si", 0.1667, 0.1667, 0.17], ["Si", 0.3333, 0.5, 0.17], ["Si", 0.5, 0.8333, 0.17], ["Si", 0.5, 0.3333, 0.17], ["Si", 0.6667, 0.6667, 0.17], ["Si", 0.8333, 0.0, 0.17], ["Si", 0.6667, 0.1667, 0.17], ["Si", 0.8333, 0.5, 0.17], ["Si", 0.0, 0.8333, 0.17], ["Si", 0.0, 0.3333, 0.17], ["C", 1.0, 0.5, 0.184], ["C", 0.1667, 0.8333, 0.184], ["C", 0.0, 0.0, 0.184], ["C", 0.1667, 0.3333, 0.184], ["C", 0.3333, 0.6667, 0.184], ["C", 0.3333, 0.1667, 0.184], ["C", 0.5, 0.5, 0.184], ["C", 0.6667, 0.8333, 0.184], ["C", 0.5, 1.0, 0.184], ["C", 0.6667, 0.3333, 0.184], ["C", 0.8333, 0.6667, 0.184], ["C", 0.8333, 0.1667, 0.184], ["Si", 1.0, 0.5, 0.2266], ["Si", 0.1667, 0.8333, 0.2266], ["Si", 0.0, 0.0, 0.2266], ["Si", 0.1667, 0.3333, 0.2266], ["Si", 0.3333, 0.6667, 0.2266], ["Si", 0.3333, 0.1667, 0.2266], ["Si", 0.5, 0.5, 0.2266], ["Si", 0.6667, 0.8333, 0.2266], ["Si", 0.5, 1.0, 0.2266], ["Si", 0.6667, 0.3333, 0.2266], ["Si", 0.8333, 0.6667, 0.2266], ["Si", 0.8333, 0.1667, 0.2266], ["C", 0.1667, 0.6667, 0.2408], ["C", 0.3333, 0.0, 0.2408], ["C", 0.1667, 0.1667, 0.2408], ["C", 0.3333, 0.5, 0.2408], ["C", 0.5, 0.8333, 0.2408], ["C", 0.5, 0.3333, 0.2408], ["C", 0.6667, 0.6667, 0.2408], ["C", 0.8333, 0.0, 0.2408], ["C", 0.6667, 0.1667, 0.2408], ["C", 0.8333, 0.5, 0.2408], ["C", 0.0, 0.8333, 0.2408], ["C", 0.0, 0.3333, 0.2408], ["H", 0.1667, 0.6667, 0.2649], ["H", 0.3333, 0.0, 0.2649], ["H", 0.1667, 0.1667, 0.2649], ["H", 0.3333, 0.5, 0.2649], ["H", 0.5, 0.8333, 0.2649], ["H", 0.5, 0.3333, 0.2649], ["H", 0.6667, 0.6667, 0.2649], ["H", 0.8333, 0.0, 0.2649], ["H", 0.6667, 0.1667, 0.2649], ["H", 0.8333, 0.5, 0.2649], ["H", 0.0, 0.8333, 0.2649], ["H", 0.0, 0.3333, 0.2649], ["Sm", 0.3936, 0.1981, 0.8112], ["O", 0.7669, 0.4855, 0.9111], ["Nb", 0.8252, 0.9479, 0.8573], ["O", 0.4244, 0.6066, 0.9059], ["O", 0.0109, 0.5001, 0.653], ["O", 0.2539, 0.2704, 0.8371], ["Nb", 0.1135, 0.0749, 0.7506], ["O", 0.3822, 0.7141, 0.8446], ["O", 0.3483, 0.0252, 0.8441], ["O", 0.5358, 0.9359, 0.7069], ["O", 0.8957, 0.8556, 0.8351], ["O", 0.3247, 0.6697, 0.6523], ["O", 0.595, 0.1686, 0.7981], ["O", 0.1009, 0.433, 0.8508], ["O", 0.8419, 0.6202, 0.7769], ["Sm", 0.7847, 0.991, 0.6897], ["O", 0.9263, 0.1523, 0.8388], ["O", 0.9017, 0.3358, 0.777], ["O", 0.5044, 0.3911, 0.7778], ["O", 0.3347, 0.1549, 0.6518], ["Sm", 0.7967, 0.1005, 0.7918], ["O", 0.3309, 0.1645, 0.9625], ["O", 0.0063, 0.0139, 0.6548], ["O", 0.9855, 0.9776, 0.9616], ["O", 0.643, 0.8862, 0.7678], ["Sm", 0.6923, 0.9902, 0.9323], ["O", 0.0472, 0.0781, 0.7103], ["Nb", 0.113, 0.267, 0.861], ["O", 0.5225, 0.5841, 0.729], ["O", 0.1862, 0.8336, 0.6536], ["Nb", 0.3728, 0.7236, 0.8864], ["O", 0.1565, 0.3123, 0.9643], ["O", 0.0858, 0.6859, 0.8288], ["O", 0.4816, 0.9081, 0.9007], ["O", 0.8218, 0.6632, 0.9632], ["O", 0.95, 0.3755, 0.9071], ["Sm", 0.4707, 0.9387, 0.821], ["O", 0.8697, 0.2168, 0.7237], ["Sm", 0.6545, 0.567, 0.6843], ["O", 0.2156, 0.0372, 0.783], ["O", 0.3234, 0.657, 0.9636], ["O", 0.3096, 0.2394, 0.7331], ["O", 0.8553, 0.6784, 0.6548], ["O", 0.3274, 0.8056, 0.7847], ["O", 0.1646, 0.3659, 0.6535], ["O", 0.1506, 0.3029, 0.7628], ["O", 0.825, 0.1661, 0.6544], ["O", 0.1817, 0.6626, 0.8988], ["Sm", 0.6383, 0.6257, 0.9305], ["O", 0.7029, 0.4248, 0.7168], ["O", 0.2661, 0.7146, 0.7039], ["Sm", 0.091, 0.7627, 0.7799], ["O", 0.9656, 0.7253, 0.8863], ["O", 0.2855, 0.989, 0.704], ["Sm", 0.2444, 0.2413, 0.6821], ["O", 0.6654, 0.8271, 0.6546], ["Sm", 0.0222, 0.7472, 0.9347], ["Sm", 0.0283, 0.8599, 0.6871], ["O", 0.4923, 0.4888, 0.9634], ["Nb", 0.035, 0.378, 0.7434], ["O", 0.5248, 0.9917, 0.9652], ["Nb", 0.7905, 0.3477, 0.9324], ["Sm", 0.1454, 0.1396, 0.9317], ["Nb", 0.3865, 0.4292, 0.7524], ["O", 0.1212, 0.5692, 0.7615], ["Sm", 0.1151, 0.9124, 0.8608], ["O", 0.6769, 0.9438, 0.8334], ["O", 0.4646, 0.4741, 0.6541], ["Sm", 0.7183, 0.3901, 0.7653], ["O", 0.8332, 0.1854, 0.9615], ["O", 0.4984, 0.0087, 0.6515], ["O", 0.0168, 0.4849, 0.7082], ["O", 0.9879, 0.5068, 0.9615], ["O", 0.7961, 0.7928, 0.7076], ["O", 0.0338, 0.8694, 0.7417], ["Sm", 0.4064, 0.0443, 0.9323], ["Sm", 0.7804, 0.7775, 0.7573], ["Sm", 0.9591, 0.5321, 0.8696], ["O", 0.6656, 0.3285, 0.9654], ["Sm", 0.1744, 0.4838, 0.9341], ["Sm", 0.4286, 0.7576, 0.7453], ["Sm", 0.8053, 0.3341, 0.6846], ["O", 0.1943, 0.3265, 0.8993], ["O", 0.2095, 0.8559, 0.964], ["O", 0.2299, 0.4409, 0.7115], ["O", 0.0176, 0.0642, 0.8805], ["O", 0.1945, 0.9755, 0.9092], ["O", 0.6674, 0.3663, 0.6527], ["Nb", 0.178, 0.5336, 0.6799], ["O", 0.6511, 0.1791, 0.9141], ["O", 0.3739, 0.5599, 0.7786], ["Nb", 0.3711, 0.9056, 0.6837], ["O", 0.7327, 0.8571, 0.8941], ["Sm", 0.2102, 0.5662, 0.81], ["O", 0.9416, 0.0226, 0.7715], ["O", 0.6591, 0.8113, 0.9624]]}, "definitions": "The barrier for holes is the channel's valence edge less the insulator's, and that for electrons is the insulator's conduction edge less the channel's. By our own rule, the glass's valence edge passes over one filled level for every 20 anions, which in oxides usually puts it 0.2 to 0.7 eV under the highest, and with nitrogen can put it further. Its conduction edge passes over up to as many empty levels that are spread over fewer than ten atoms.", "run_times": ["r²SCAN and HSE06 on the channel's crystal in our DFT code (8 atoms): 8 s on 16 vCPUs (Intel Xeon).", "melt, quench and vibrations of the glass with PET-MAD, 6 runs (95 atoms): 2,011 to 2,158 s each on 4 vCPUs (AMD EPYC).", "r²SCAN relaxation of the glass in our DFT code, 6 runs (95 atoms): 299 to 763 s each on 16 vCPUs (Intel Xeon).", "levels of the glass in our DFT code, once with HSE06 and twice with dielectric-dependent PBE0, 6 runs (95 atoms): 316 to 429 s each on 16 vCPUs (Intel Xeon).", "melt and quench of the insulator on the channel with PET-MAD, 10 runs (264 atoms): 1,079 to 1,753 s each on 16 vCPUs (AMD EPYC, Intel Xeon).", "r²SCAN relaxation of the stack in our DFT code, 10 runs (360 atoms): 222 to 527 s each on 16 vCPUs (Intel Xeon)."]}